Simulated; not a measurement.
{"formula": "Al3.5Fe0.5C3", "space_group": "R-3m", "property": "random alloy", "of": {"alloy": "(Al1-xFex)4C3", "x": 0.125}, "method": {"name": "r²SCAN on a special quasirandom cell of 56 atoms, at 0 K and without the entropy of mixing", "program": "The DFT code, and icet 4.0 for the arrangement", "known_error": "We have no test on such alloys, and in our tests on eight alloys of two metals, the mixing energy missed the measured or fitted one by 17 meV per atom on average, and by 48 in Cu–Au."}, "notes": ["In our tests on metals, r²SCAN made strong magnets' moments 14% too large on average, and gave moments to many that have no magnetic order, which can also shift a mixing energy.", "The cell holds only 4 Fe atoms, so it is a rough stand-in for a random alloy.", "The distances are means over each shared site's 4 nearest atoms.", "Fe is spread evenly over 2 kinds of site, though real atoms may prefer one.", "r²SCAN puts the magnetic metals Cr, Fe and Co too low in energy beside many of their compounds, so one that has been made can seem unstable, most of all where that element is among its competing phases. In our tests, the formation energies of CoSb, Co₂P, Zr₂Co, HfCo₂, FeGe, FeSi and Cr₃Si lay about 0.1 to 0.2 eV per atom above measured ones, but those of Pt's alloys with Cr or Fe (CrPt₃, FePt, FePt₃ and Fe₃Pt) lay about as far below."], "caution": "Some of these results are doubtful; see the notes after them.", "structure": {"cell": {"a": 3.345, "c": 24.888}, "sites": [[{"Al": 0.875, "Fe": 0.125}, "6c", 0, 0, 0.1301], [{"Al": 0.875, "Fe": 0.125}, "6c", 0, 0, 0.2942], ["C", "3a", 0, 0, 0], ["C", "6c", 0, 0, 0.2166]], "relaxed_in": "r²SCAN", "starting_structure": "one between the relaxed Al4C3 and Fe4C3, both begun in the structure of Al4C3, which is a measured one from the Crystallography Open Database"}, "values": {"mixing_energy_meV_per_atom": 69.6, "interaction_parameter_eV_per_shared_site": 1.114, "formation_energy_eV_per_atom": -0.068, "net_spin_moment_μB_per_atom": 0.0, "mean_sizes_of_spin_moments_in_atomic_spheres_μB": {"Fe": 3.09}, "density_g_per_cm3": 3.27, "volume_Å3_per_atom": 11.48, "volume_above_vegards_law_percent": 2.2, "mean_nearest_neighbour_distances_Å": {"Al–C": 2.05, "Fe–C": 2.07}}, "ground_state": {"method": "r²SCAN", "program": "dft", "energy_above_hull_meV_per_atom": 136}, "notes_on_the_results": {"notes": ["Those differ slightly, which adds to the error of any difference between the runs, and can by itself fail a check.", "The cell has no gap in r²SCAN, so HSE06 wasn't run.", "Among measured and predicted phases the hull is of Al4C3 (R-3m), Fe2Al (P-3m1) and C, and lies 66 meV per atom below the end members in this structure, from which the mixing energy is taken.", "The mixing energy takes the end members on the cell's own k-points, and would be 69.6 meV per atom with them on their usual meshes. In our tests on small cells of metals, the k-points left errors of up to 4 meV per atom in the mixing energy.", "The cell's spins were started in the antiferromagnetic order that was found for Fe4C3. No other start was tried, so a lower state may exist, and a real alloy's spins may be disordered. The mixing energy is taken from each end member's own lowest state, which for Al4C3 has no moments.", "The structure is the supercell's average, in Al4C3's symmetry, and the atoms lie up to 0.12 Å from its sites. A learned potential took the relaxation's first steps, and DFT finished it.", "The formation energy is relative to fcc Al, ferromagnetic bcc Fe and graphite."]}, "run_times": {"this_property": ["r²SCAN single point, 2 runs (7 atoms): 3 s (121 k-points, spin-polarised) and 3 s (578 k-points) on 4 vCPUs (AMD EPYC).", "r²SCAN relaxation (7 atoms, 121 k-points, 5 steps): 3 s on 4 vCPUs (AMD EPYC).", "r²SCAN single point with band energies, 2 runs (7 atoms, 121 k-points): 3 s (bands at 95 k-points) and 9 s (bands at 22 k-points) on 4 vCPUs.", "The learned potential PET-OMat, first guess at the structure, which DFT may not use (7 atoms): 8 s on 4 vCPUs (AMD EPYC).", "r²SCAN single point, 31 runs: from 6 s to 43 s (both of those: 7 atoms, 578 k-points, spin-polarised, light settings) on 4 vCPUs, summing to 9.6 min.", "r²SCAN single point, 15 runs: from 10 s (14 atoms, 392 k-points, spin-polarised, light settings) to 7.3 min (56 atoms, 192 k-points, spin-polarised) on 16 vCPUs (Intel Xeon), summing to 12 min.", "r²SCAN relaxation, 10 runs (spin-polarised): from 13 s (7 atoms, 722 k-points, 7 steps) to 5.9 min (56 atoms, 72 k-points, 5 steps) on 16 vCPUs, summing to 9.9 min.", "r²SCAN relaxation, 2 runs (7 atoms, spin-polarised): 11 s (338 k-points, 2 steps) and 28 s (169 k-points, 12 steps) on 4 vCPUs (Intel Xeon).", "r²SCAN single point, 2 runs (7 atoms, 578 k-points, spin-polarised, light settings): 61 s to 5.3 min each on 4 vCPUs (Intel Xeon).", "r²SCAN relaxation (7 atoms, 675 k-points, spin-polarised, 4 steps): 64 s on 16 vCPUs (Intel Xeon).", "r²SCAN single point with band energies (14 atoms, 968 k-points, bands at 165 k-points, spin-polarised): 37 s on 16 vCPUs (AMD EPYC).", "The learned potential PET-OMat, relaxations of the shaken end members, with the choice of their supercell (56 atoms): 15 s on 4 vCPUs (Intel Xeon).", "icet and the learned potential PET-OMat, search for a special quasirandom structure, and its relaxation to start DFT from (56 atoms): 20 s on 4 vCPUs (Intel Xeon).", "r²SCAN relaxation, unconverged (56 atoms, 72 k-points, spin-polarised, 6 steps): 8.2 min on 16 vCPUs (Intel Xeon).", "Together these used 9.7 vCPU-hours.", "Its runs, timed or not, include those on its pure end members."]}}